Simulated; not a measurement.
{"formula": "K2Li2PaSe4", "space_group": "C2/m", "property": "magnetic ground state among collinear orders", "method": {"name": "r²SCAN+rVV10", "program": "dft", "known_error": "On compounds of Ce, Yb and the actinides in our tests, it told rightly whether a magnet has a net moment or is an antiferromagnet in 29 of 41, and gave moments to 30 of 43 that have no magnetic order. Its competing phases and elements may have used any of our builds. Put on one zero, their energies agreed within 0.13 meV per atom in nine of ten, but about one magnetic run in fifty ended in another state."}, "notes": ["The moments are spins alone, and a site's is that within a sphere whose radius is about 0.4 of its atom's shortest bond.", "The values with spin–orbit coupling rest on a further run, with no atom moved and the spins started along c. All the others leave it out.", "Few compounds of Pa have been made, so a missing competing phase is likelier than usual.", "A partly filled 5f shell has several states in r²SCAN, and a calculation can end in one that is up to 0.1 eV per atom above the lowest, with another gap and another ranking of the magnetic orders.", "The moments on protactinium are the spins alone, without the orbital moment, which opposes the spin and is usually as large or larger. The real moments on protactinium, and their order, may be quite different, or they may vanish.", "The fillings of the 5f orbitals in these states weren't compared, so some of the difference between them may not be a coupling of the spins.", "r²SCAN puts the filled 5f levels of protactinium too high and the empty ones too low, so the real gap may be much wider than r²SCAN's.", "With spin–orbit coupling a gap in r²SCAN+rVV10 is usually too narrow, so it needn't be nearer the real one than the gap without."], "caution": "Some of these results are doubtful; see the notes after them.", "structure": {"cell": {"a": 15.361, "b": 4.246, "c": 7.719, "beta": 110.54}, "sites": [["K", "4i", 0.1384, 0, 0.5634], ["Li", "4i", 0.3169, 0, 0.0101], ["Pa", "2a", 0, 0, 0], ["Se", "4i", 0.1979, 0, 0.1778], ["Se", "4i", 0.4833, 0, 0.2401]], "relaxed_in": "r²SCAN+rVV10", "starting_structure": "a calculated one from the Alexandria database"}, "values": {"magnetic_order": "antiferromagnetic", "kind_of_order_is_decided_in_this_method": true, "net_moment_μB_per_formula_unit": 0.0, "site_moments_μB": {"Pa": [0.98, -0.98]}, "with_spin_orbit": {"sizes_of_spin_moments_μB": {"Pa": 0.89}}, "without_it_on_the_same_k_points": {"sizes_of_spin_moments_μB": {"Pa": 0.98}}, "list_of_orders": [{"order": "the ground state's order (spins opposed in all of the Pa–Pa pairs at 4.18 Å, all at 7.79 Å and half at 7.95 Å)", "energy_meV_per_magnetic_atom": -144}, {"order": "spins opposed in all of the Pa–Pa pairs at 4.18 Å, none at 7.79 Å and half at 7.95 Å", "energy_meV_per_magnetic_atom": -144}, {"order": "parallel spins", "energy_meV_per_magnetic_atom": 0}, {"order": "spins opposed in none of the Pa–Pa pairs at 4.18 Å, none at 7.79 Å and all at 7.95 Å", "energy_meV_per_magnetic_atom": 0.7}]}, "ground_state": {"method": "r²SCAN+rVV10", "program": "dft", "energy_above_hull_meV_per_atom": 3}, "notes_on_the_results": {"notes": ["By their coarse meshes of k-points, the list's energies can be several meV off.", "Spins are opposed in all of the Pa–Pa pairs at 4.25 Å. The spins form alternating (1 1 −1) layers, 3.7 Å apart.", "This is the lowest state found from seven collinear starts. The list's distances and energies, per Pa, are from rougher runs with fewer k-points, on the structure relaxed from parallel spins. With the two compared states relaxed and with the full k-points, this state lies 160 meV per Pa below parallel spins. The list leaves out further states, from +2.2 up. In the list, the states at 0 and +0.7 are metals."]}}